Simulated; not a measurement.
{"formula": "ZnFeAs2O7", "space_group": "P2_1/c", "property": "band gap", "method": {"name": "HSE06, without phonons or spin–orbit coupling", "program": "dft", "known_error": "In our tests on 44 magnetic insulators of 3d metals, HSE06 missed the measured gap, mostly an edge of absorption, by 0.7 eV on average, and was usually too wide."}, "notes": ["Coordinates of k are in the reciprocal axes of the conventional cell.", "The remaining notes are on the crystal's structure and ground state.", "r²SCAN+U can choose the wrong magnetic order, or give one to a crystal that really has none."], "structure": {"cell": {"a": 7.259, "b": 8.601, "c": 9.548, "beta": 114.86}, "sites": [["Zn", "4e", 0.233, 0.0644, 0.1166], ["Fe", "4e", 0.2939, 0.0591, 0.6653], ["As", "4e", 0.0463, 0.7387, 0.7285], ["As", "4e", 0.4814, 0.7319, 0.0372], ["O", "4e", 0.0153, 0.5892, 0.6076], ["O", "4e", 0.0915, 0.5948, 0.162], ["O", "4e", 0.1398, 0.2496, 0.7121], ["O", "4e", 0.2492, 0.6749, 0.8952], ["O", "4e", 0.3575, 0.2422, 0.5481], ["O", "4e", 0.456, 0.5984, 0.6148], ["O", "4e", 0.4785, 0.0816, 0.3418]], "relaxed_in": "r²SCAN+U (U = 2.5 eV on Fe)", "starting_structure": "a calculated one from the Materials Project"}, "values": {"band_gap_eV": 2.11, "gap_type": "indirect, but nearly direct", "valence_top_at": "zone-boundary point k = (0, 0.5, 0)", "conduction_bottom_at": "Γ", "least_direct_gap_eV": 2.13, "least_direct_gap_at": "Γ", "sizes_of_the_largest_moments_within_atomic_spheres_μB": {"Fe": 3.38}}, "ground_state": {"method": "r²SCAN+U", "program": "dft", "energy_above_hull_meV_per_atom": 19, "band_gap_eV": 1.48, "magnetic_order": "antiferromagnetic"}, "run_times": {"this_property": ["HSE06 single point with band energies (44 atoms, 20 k-points, bands at 6 k-points, spin-polarised): 4.8 min on 32 vCPUs (Intel Xeon)."]}}